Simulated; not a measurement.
{"material": "amorphous SiO₂/largely crystalline HfO₂ with an oxide layer of 50% In and 50% Li, at 3.6×10¹⁴ cations/cm²", "family": "thinner and thicker dipole layers between amorphous silica and largely crystalline hafnia", "design": {"dopant": "Li", "codopant": "In", "share": 50, "cations": 4}, "added_cations_1e14_per_cm2": {"In": 1.81, "Li": 1.81}, "method": "Learned potentials made this structure. NEP89 quenched the two films, and PET-MAD relaxed them, and then, with every mass set to 25 u, melted the middle of the stack at 5000 K, held it at 3200 K for 4.5 ps, cooled it to 1400 K in 9 ps and then to 100 K, and relaxed it. r²SCAN at 500 eV (PAW, Γ point, dipole correction) then relaxed it for up to 12 steps, towards 0.12 eV/Å. Atoms tagged 0 stayed where the potentials put them, and those tagged 2 moved as one body. The undoped stacks' and crystalline oxides' values were calculated beforehand in the DFT code, with the same PAW files. A threshold shift is the vacuum step of a blank, which is the same stack with a layer of HfO₂, less this stack's. The blank's layer has as many cations as this one. What HSE06 adds to the blank is taken from a blank with eight. No cell was tested for whether bonds still join the silica to the hafnia.", "check_against_measurements": "At this dose the method failed its check. With La, Al and Y, mean shifts from the blank were 0.165 V off, where predicting no shift gives 0.166, though the three came out in the measured order. From the stack with no layer, which wasn't the check's zero, they were 0.05 V off. The measured values were interpolated or scaled from other doses, and the other elements and quantities are unchecked at this one. No measured shift was compared for In. No measured shift was compared for Li.", "limits": "There is no silicon channel, gate metal or fixed charge, and the layer was put at the interface by hand. The potentials have no explicit long-range electrostatics. PET-MAD's energies favour large dipoles more than r²SCAN's do, so it probably exaggerates differences between layers. The slab's free faces can set its gap. The melt's height is fixed by an assumed volume for each oxide, which the added thickness mostly repeats.", "note": "This is one small glass. Its step scatters from glass to glass by 0.6 to 1.2 V, depending on the layer, so only the mean of many is a prediction. A state's shares are as the DFT code divides it among the atoms, and another division would give other shares.", "zero_of_the_shifts": "The blank only adds HfO₂ to HfO₂, which should shift nothing, yet its vacuum step lies 0.21 ± 0.05 V from that of the stack with no layer, for an unknown cause. So the zero of these shifts is unsure by about that much, and those from the blank were mostly more negative than the measured ones.", "threshold_shift_of_all_cells_V": {"mean": -0.477, "standard_error": 0.083, "cells": 128, "mean_from_the_stack_with_no_layer": -0.264}, "r2SCAN": {"vacuum_step_hafnia_less_silica_eV": -0.533, "slab_gap_eV": 3.399, "highest_filled_state_shares": {"Si": 0.0, "O": 0.95, "Hf": 0.05, "Li": 0.0, "In": 0.0}, "lowest_empty_state_shares": {"Si": 0.02, "O": 0.49, "Hf": 0.12, "Li": 0.01, "In": 0.37}, "threshold_shift_V": -1.012, "largest_force_left_eV_per_angstrom": 0.045, "dopants": {"In": {"effective_coordination_number": 4.13, "oxygen_bond_angstrom": 2.081, "share_of_its_oxygens_on_Si": 0.44, "share_of_its_oxygens_on_Hf": 0.67}, "Li": {"effective_coordination_number": 2.7, "oxygen_bond_angstrom": 1.926, "share_of_its_oxygens_on_Si": 0.83, "share_of_its_oxygens_on_Hf": 0.67}}, "Si_O_Si_bridges": 40, "oxygens_on_one_Si": 16, "O_O_bonds": 0}, "structure_from_the_learned_potentials": {"cell_angstrom": [10.5, 10.5, 27.0], "elements": "Si O Si Si Si O O O O Si O O Si O O O O O Si O O Si O O Si Si O Si O Si O O O O Si O O Si O Si O O O Si Si O Si Si Si O Si O O O Si O O O O O O O O Si O O O O O Si O O O Hf Hf Hf Hf Hf Hf O Hf O Hf O O O O O Hf Hf O O O O Hf O O O Hf O O O O O Hf O O O O Hf Hf Hf Hf O O O O O O O O Hf O Hf O O O Hf O O O O Hf O O O O Hf O Hf O O Hf O O O Li Li In O O In", "tags": "11110110001110111110001100100110001001000111100100111100011001000011011112122121111121212221122221111212121121221211221111211221112211222222122211111111", "positions_angstrom": [[9.371, 8.451, 12.012], [10.009, 9.907, 11.671], [5.615, 6.681, 10.846], [2.654, 7.902, 9.265], [8.864, 7.868, 6.281], [10.436, 2.023, 11.69], [4.118, 4.706, 13.568], [5.533, 2.681, 6.618], [7.373, 4.471, 5.978], [2.384, 2.802, 8.834], [2.202, 7.682, 10.799], [9.156, 3.853, 10.334], [8.577, 4.171, 14.412], [10.433, 10.126, 8.509], [3.299, 9.38, 9.168], [8.86, 1.057, 9.831], [8.725, 8.083, 10.526], [3.119, 1.578, 9.571], [7.852, 7.446, 9.336], [9.747, 3.645, 5.329], [7.304, 3.575, 8.422], [9.928, 2.061, 5.709], [7.995, 4.501, 15.897], [1.338, 4.945, 14.947], [4.35, 5.27, 8.738], [6.373, 3.944, 7.128], [0.767, 4.538, 11.885], [0.784, 9.171, 7.497], [3.167, 4.187, 8.619], [3.969, 3.077, 13.588], [2.594, 2.48, 14.159], [6.188, 0.344, 5.599], [8.029, 0.079, 7.445], [1.421, 7.861, 8.182], [0.173, 3.414, 10.931], [2.064, 2.247, 7.37], [4.922, 0.519, 7.952], [5.33, 1.437, 11.627], [10.311, 8.581, 6.36], [8.949, 4.845, 6.111], [3.718, 6.763, 8.817], [2.622, 6.788, 13.322], [6.667, 6.128, 11.959], [8.552, 4.47, 8.945], [4.064, 0.281, 9.29], [1.906, 10.106, 6.814], [2.13, 1.106, 6.237], [9.344, 0.845, 11.413], [5.07, 1.144, 6.452], [5.334, 5.141, 7.469], [3.041, 8.032, 12.178], [4.563, 7.546, 11.686], [5.018, 0.265, 10.57], [7.961, 5.837, 9.507], [7.746, 10.481, 5.839], [3.649, 1.097, 5.653], [9.071, 6.394, 5.606], [5.155, 5.233, 10.165], [5.605, 0.578, 12.995], [9.815, 1.931, 7.338], [0.899, 1.515, 5.238], [8.321, 8.386, 13.299], [9.45, 4.824, 7.668], [9.256, 0.728, 8.277], [8.181, 7.773, 7.766], [7.981, 8.925, 5.399], [5.213, 2.606, 14.565], [8.263, 0.951, 12.604], [8.751, 1.072, 5.122], [3.833, 6.135, 14.277], [6.284, 7.671, 9.726], [1.029, 3.193, 9.596], [3.042, 3.324, 16.862], [7.1, 9.164, 21.449], [4.936, 2.365, 16.561], [8.85, 6.579, 20.35], [5.348, 1.328, 20.348], [3.608, 5.063, 17.746], [5.348, 6.577, 20.351], [8.975, 9.308, 17.079], [7.206, 5.286, 17.695], [7.295, 10.01, 15.305], [7.058, 1.203, 14.118], [3.702, 5.951, 15.912], [1.847, 10.458, 21.819], [1.962, 0.621, 18.219], [0.103, 5.171, 19.871], [5.458, 4.08, 17.504], [0.1, 9.166, 21.45], [1.848, 6.578, 20.355], [0.096, 10.42, 19.866], [10.171, 7.081, 15.703], [5.376, 1.16, 18.172], [3.597, 10.415, 19.864], [0.099, 3.914, 21.452], [7.1, 2.441, 20.06], [1.847, 2.764, 21.875], [5.248, 6.451, 18.12], [0.55, 5.838, 13.357], [5.005, 7.262, 14.37], [8.878, 6.446, 18.204], [8.85, 8.015, 21.877], [8.308, 3.795, 18.284], [5.348, 10.456, 21.82], [7.217, 0.028, 17.408], [0.1, 7.696, 20.06], [7.472, 3.355, 13.548], [3.917, 0.701, 16.028], [8.847, 10.457, 21.824], [5.06, 7.646, 16.442], [8.85, 1.328, 20.349], [3.599, 9.164, 21.448], [8.52, 8.187, 15.396], [1.849, 8.018, 21.878], [2.981, 9.417, 12.856], [6.474, 2.386, 11.005], [7.101, 10.414, 19.864], [3.598, 7.69, 20.062], [1.919, 6.237, 18.153], [7.113, 1.83, 16.236], [7.098, 7.069, 16.159], [3.714, 10.206, 17.723], [0.098, 2.448, 20.057], [1.315, 3.046, 15.594], [0.082, 7.51, 12.449], [7.1, 7.691, 20.061], [8.846, 5.206, 21.821], [0.114, 5.958, 17.333], [8.796, 1.156, 18.208], [0.187, 1.482, 16.314], [5.349, 2.764, 21.874], [3.595, 5.163, 19.868], [9.033, 2.748, 16.866], [3.316, 8.534, 16.819], [7.096, 5.165, 19.866], [3.598, 2.441, 20.061], [5.347, 5.205, 21.824], [3.598, 3.912, 21.451], [8.85, 2.765, 21.877], [1.846, 1.33, 20.346], [5.708, 9.211, 17.538], [5.349, 8.015, 21.875], [7.099, 3.912, 21.449], [1.849, 5.207, 21.831], [9.084, 5.422, 13.569], [0.188, 4.017, 17.116], [3.483, 0.121, 14.109], [6.419, 7.658, 13.16], [7.049, 4.167, 11.673], [4.16, 2.505, 12.087], [9.724, 3.083, 14.78], [0.093, 10.463, 17.718]]}, "structure_after_r2SCAN": {"cell_angstrom": [10.5, 10.5, 27.0], "elements": "Si O Si Si Si O O O O Si O O Si O O O O O Si O O Si O O Si Si O Si O Si O O O O Si O O Si O Si O O O Si Si O Si Si Si O Si O O O Si O O O O O O O O Si O O O O O Si O O O Hf Hf Hf Hf Hf Hf O Hf O Hf O O O O O Hf Hf O O O O Hf O O O Hf O O O O O Hf O O O O Hf Hf Hf Hf O O O O O O O O Hf O Hf O O O Hf O O O O Hf O O O O Hf O Hf O O Hf O O O Li Li In O O In", "tags": "11110110001110111110001100100110001001000111100100111100011001000011011112122121111121212221122221111212121121221211221111211221112211222222122211111111", "positions_angstrom": [[9.464, 8.483, 11.915], [10.122, 9.924, 11.555], [5.612, 6.685, 10.819], [2.656, 7.9, 9.251], [8.864, 7.868, 6.281], [10.442, 2.064, 11.696], [4.275, 4.845, 13.32], [5.533, 2.681, 6.618], [7.373, 4.471, 5.978], [2.384, 2.802, 8.834], [2.158, 7.658, 10.758], [9.195, 3.907, 10.344], [8.686, 4.148, 14.265], [10.433, 10.126, 8.509], [3.312, 9.372, 9.173], [8.881, 1.098, 9.811], [8.79, 8.082, 10.46], [3.098, 1.558, 9.56], [7.857, 7.442, 9.326], [9.747, 3.645, 5.329], [7.304, 3.575, 8.422], [9.928, 2.061, 5.709], [8.112, 4.494, 15.738], [1.302, 5.065, 15.148], [4.35, 5.27, 8.738], [6.373, 3.944, 7.128], [0.796, 4.582, 11.97], [0.784, 9.171, 7.497], [3.167, 4.187, 8.619], [4.048, 3.224, 13.42], [2.632, 2.766, 13.994], [6.188, 0.344, 5.599], [8.029, 0.079, 7.445], [1.421, 7.861, 8.182], [0.216, 3.477, 10.983], [2.064, 2.247, 7.37], [4.922, 0.519, 7.952], [5.369, 1.489, 11.558], [10.311, 8.581, 6.36], [8.949, 4.845, 6.111], [3.718, 6.763, 8.817], [2.648, 6.824, 13.297], [6.676, 6.168, 11.931], [8.559, 4.467, 8.946], [4.064, 0.279, 9.287], [1.906, 10.106, 6.814], [2.13, 1.106, 6.237], [9.411, 0.855, 11.367], [5.07, 1.144, 6.452], [5.334, 5.141, 7.469], [3.011, 8.039, 12.111], [4.516, 7.536, 11.599], [5.074, 0.301, 10.517], [7.943, 5.832, 9.491], [7.746, 10.481, 5.839], [3.649, 1.097, 5.653], [9.071, 6.394, 5.606], [5.172, 5.232, 10.145], [5.579, 0.614, 12.934], [9.815, 1.931, 7.338], [0.899, 1.515, 5.238], [8.4, 8.437, 13.174], [9.45, 4.824, 7.668], [9.256, 0.728, 8.277], [8.181, 7.773, 7.766], [7.981, 8.925, 5.399], [5.274, 2.737, 14.402], [8.298, 0.84, 12.524], [8.751, 1.072, 5.122], [3.975, 6.225, 14.117], [6.299, 7.689, 9.72], [1.062, 3.228, 9.637], [3.183, 3.331, 16.733], [7.249, 9.175, 21.248], [5.064, 2.411, 16.387], [8.999, 6.59, 20.149], [5.497, 1.339, 20.146], [3.77, 5.079, 17.576], [5.497, 6.588, 20.15], [9.089, 9.3, 16.909], [7.365, 5.31, 17.519], [7.31, 9.971, 15.182], [7.099, 1.169, 14.004], [3.889, 5.948, 15.728], [1.996, 10.47, 21.617], [2.094, 0.672, 18.001], [0.252, 5.182, 19.669], [5.602, 4.096, 17.334], [0.248, 9.177, 21.248], [1.997, 6.589, 20.153], [0.244, 10.431, 19.664], [10.265, 7.077, 15.34], [5.506, 1.177, 17.981], [3.746, 10.426, 19.662], [0.248, 3.925, 21.25], [7.249, 2.452, 19.858], [1.995, 2.775, 21.674], [5.385, 6.472, 17.944], [0.544, 5.952, 13.458], [5.092, 7.398, 14.21], [9.093, 6.395, 17.926], [8.999, 8.026, 21.676], [8.394, 3.767, 18.103], [5.497, 10.467, 21.619], [7.311, 0.038, 17.284], [0.249, 7.708, 19.858], [7.608, 3.264, 13.448], [4.06, 0.736, 15.822], [8.996, 10.468, 21.623], [5.189, 7.686, 16.293], [8.999, 1.34, 20.148], [3.748, 9.175, 21.247], [8.604, 8.211, 15.256], [1.998, 8.029, 21.677], [2.966, 9.446, 12.736], [6.548, 2.428, 11.0], [7.25, 10.425, 19.663], [3.747, 7.701, 19.861], [2.052, 6.222, 17.926], [7.216, 1.819, 16.062], [7.202, 7.061, 15.975], [3.834, 10.237, 17.521], [0.247, 2.459, 19.855], [1.427, 3.017, 15.549], [0.155, 7.534, 12.389], [7.249, 7.702, 19.859], [8.995, 5.217, 21.62], [0.333, 5.852, 17.001], [8.932, 1.142, 18.016], [0.29, 1.421, 16.077], [5.498, 2.775, 21.672], [3.744, 5.174, 19.667], [9.136, 2.738, 16.706], [3.43, 8.56, 16.632], [7.245, 5.176, 19.664], [3.747, 2.452, 19.859], [5.496, 5.216, 21.622], [3.746, 3.924, 21.25], [8.999, 2.776, 21.676], [1.995, 1.341, 20.145], [5.812, 9.215, 17.425], [5.498, 8.026, 21.673], [7.248, 3.923, 21.248], [1.998, 5.218, 21.629], [9.08, 5.404, 13.37], [0.318, 3.88, 17.113], [3.734, 0.066, 13.922], [6.565, 7.719, 13.069], [7.149, 4.22, 11.654], [4.19, 2.561, 11.952], [9.906, 3.161, 14.648], [0.228, 10.449, 17.521]]}, "run_times": ["melt and quench of 2 cells with the learned potential PET-MAD, 64 runs (152 atoms): 3,425 to 6,943 s each on 4 vCPUs (AMD EPYC, Intel Xeon).", "r²SCAN relaxation, 128 runs (152 atoms): 103 to 882 s each on 16 vCPUs (AMD EPYC, Intel Xeon).", "HSE06 single point, 4 runs (152 atoms): 341 to 690 s each on 16 vCPUs (AMD EPYC, Intel Xeon)."]}